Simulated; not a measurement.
{"formula": "RbSrF3", "space_group": "P4/mbm", "property": "band gap", "method": {"name": "HSE06, without phonons or spin–orbit coupling, but for the values that name the coupling", "program": "dft"}, "structure": {"cell": {"a": 6.504, "c": 4.773}, "sites": [["Rb", "2c", 0, 0.5, 0.5], ["Sr", "2a", 0, 0, 0], ["F", "2b", 0, 0, 0.5], ["F", "4g", 0.1785, 0.6785, 0]], "relaxed_in": "r²SCAN", "starting_structure": "a calculated one from the Alexandria database"}, "values": {"band_gap_eV": 8.12, "gap_type": "direct", "valence_top_at": "Γ", "conduction_bottom_at": "Γ", "least_direct_gap_eV": 8.12, "band_gap_with_spin_orbit_eV": 8.09}, "ground_state": {"method": "r²SCAN", "program": "dft", "energy_above_hull_meV_per_atom": 51, "band_gap_eV": 6.84, "magnetic_order": "none"}, "notes_on_the_results": {"notes": ["The gap with spin–orbit coupling is HSE06's, less the 0.03 eV that the coupling takes from the gap in r²SCAN on this structure.", "The remaining notes are on the crystal's structure and ground state.", "Another structure of this formula, one from OQMD in space group Pnma, lies 9 meV per atom below the crystal."], "on_the_method": {"known_error": "In our tests on 19 halides to which it gave over 6 eV, HSE06 was 2 eV narrower than the measured gap on average."}}, "run_times": {"this_property": ["HSE06 single point with band energies (10 atoms, 36 k-points, bands at 5 k-points): 10 s on 16 vCPUs (Intel Xeon).", "r²SCAN+SOC single point with band energies (10 atoms, 48 k-points, with a search for the band edges over many further k-points): 9 s on 16 vCPUs (AMD EPYC).", "Together these used 5.1 vCPU-minutes.", "Of these, the runs added for a study of the band edges with spin–orbit coupling (methods run: r²SCAN+SOC) used 2.4 vCPU-minutes.", "A calculation may also rest on runs that weren't added for it."]}}